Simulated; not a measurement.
{"formula": "NiPtRhO6", "space_group": "P-31c", "property": "band gap", "method": {"name": "HSE06, without phonons or spin–orbit coupling", "program": "dft", "known_error": "In our tests HSE06 and r²SCAN disagreed on which magnets are half-metals, as on Co₂MnSi and Co₂FeSi, and we have no test of one spin's gap against measurement."}, "notes": ["HSE06 exaggerates a metal's splitting of the spins, and can make a half-metal of one that really has no such gap, or no moments.", "The calculation keeps the crystal's symmetry, so it could miss a gap that needs orbitals or charges to order, or atoms to pair.", "Spin–orbit coupling, which is left out, can open a gap in a partly filled 4d or 5d shell.", "An atomic sphere holds only a third to three quarters of a 4d or 5d ion's spin.", "The remaining notes are on the crystal's structure and ground state.", "The magnetic orders were compared without spin–orbit coupling, which is strong on Rh, and can change which is lowest.", "r²SCAN+U can choose the wrong magnetic order, or give one to a crystal that really has none."], "caution": "The crystal's structure or ground state is in some doubt; see the notes after the results.", "structure": {"cell": {"a": 5.066, "c": 8.521}, "sites": [["Ni", "2b", 0, 0, 0], ["Pt", "2c", "1/3", "2/3", 0.25], ["Rh", "2d", "2/3", "1/3", 0.25], ["O", "12i", 0.0035, 0.3503, 0.6255]], "relaxed_in": "r²SCAN+U (U = 2.4 eV on Ni)", "starting_structure": "a calculated one from the Alexandria database"}, "values": {"band_gap_eV": 0.0, "gap_of_one_spin_eV": 3.77, "sizes_of_the_largest_moments_within_atomic_spheres_μB": {"Ni": 1.65, "Rh": 0.74, "O": 0.25, "Pt": 0.19}}, "ground_state": {"method": "r²SCAN+U", "program": "dft", "energy_above_hull_meV_per_atom": 100, "band_gap_eV": 0.0, "band_gap_with_spin_orbit_eV": 0.0, "magnetic_order": "ferrimagnetic", "kind_of_order_is_decided_in_this_method": false}, "notes_on_the_results": {"notes": ["It is a half-metal in HSE06: the majority spin has a gap of 3.77 eV, with the Fermi level about 1.1 eV above the gap's lower edge.", "In r²SCAN+U it is a half-metal too.", "The remaining notes are on the crystal's structure and ground state.", "The magnetic order is undecided, since the lowest states are too close to rank with confidence.", "The Ni and Rh ions lie on a symmetry axis and, by a rough count from the net moment, may have their d level partly filled, and no run started from a Jahn–Teller distortion that alternates from ion to ion. So r²SCAN+U could have missed a gap that needs such a distortion, or an order of the orbitals or charges.", "The crystal comes out as a metal with its U, which suits insulators: a U favours moments, and an order of charges or orbitals that would open a gap can be missed."]}, "run_times": {"this_property": ["HSE06 single point with band energies, 2 runs (18 atoms, 81 k-points, bands at 14 k-points, spin-polarised): 72 s to 2.2 min each on 16 vCPUs.", "PBEsol+U single point, 4 runs (18 atoms, 18 k-points, spin-polarised): 9 to 21 s each on 4 vCPUs (Intel Xeon), summing to 59 s.", "PBEsol+U search for the lowest filling of the orbitals (18 atoms, 18 k-points, spin-polarised, light settings): 93 s on 4 vCPUs (Intel Xeon).", "Together these used 65 vCPU-minutes."]}}